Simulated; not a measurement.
{"formula": "Cu2HgSnSe4", "space_group": "I-42m", "property": "pair of antisites", "of": {"defect": "Cu and Hg on each other's sites", "charge": 0}, "method": {"name": "r²SCAN supercell, relaxed in a fixed cell", "program": "dft", "known_error": "It wasn't checked against measurement; in seven tests a larger cell changed it by up to 0.34 eV, and may change it by more where the two atoms aren't neighbours or leave their sites."}, "notes": ["Two nearby atoms of unlike elements, from among Cu, Hg and Sn, were exchanged in a supercell of 48 atoms that repeats every 10.9 Å, and all atoms were relaxed in the fixed cell.", "The values leave out spin–orbit coupling.", "The remaining notes are on the crystal's structure and ground state.", "r²SCAN puts Cu's and Ag's filled d levels too high, so such a compound's gap is typically 0.6 to 1.1 eV too narrow, and can close."], "structure": {"cell": {"a": 5.864, "c": 11.482}, "sites": [["Cu", "4d", 0, 0.5, 0.25], ["Hg", "2a", 0, 0, 0], ["Sn", "2b", 0, 0, 0.5], ["Se", "8i", 0.2425, 0.2425, 0.3582]], "relaxed_in": "r²SCAN", "starting_structure": "a measured one from the Crystallography Open Database"}, "values": {"energy_to_exchange_two_nearby_atoms_eV": 0.19}, "ground_state": {"method": "r²SCAN", "program": "dft", "energy_above_hull_meV_per_atom": 0, "magnetic_order": "none"}, "notes_on_the_results": {"notes": ["The cheapest pair is Cu–Hg (4.10 Å), whose exchange takes 0.19 eV.", "The mean distance to the atoms that were nearest to each site goes from 2.42 to 2.68 Å with Hg on Cu's site (4 Se) and from 2.68 to 2.44 Å with Cu on Hg's site (4 Se).", "A learned potential (PET-OMat) gave DFT its first guesses, and found no other low minimum by pushing the atoms around this pair, leaving aside any in which it goes back. Also relaxed: Hg–Sn (4.15 Å), 0.73 eV higher; Cu–Sn (4.10 Å), 1.25 eV higher. That comparison is only on the relaxation's coarser k-points."]}, "run_times": {"this_property": ["The learned potential PET-OMat, relaxations of a supercell with an antisite pair (48 atoms, 3 defect positions): 37 s on 16 vCPUs (AMD EPYC).", "r²SCAN relaxation in a fixed cell, 4 runs (48 atoms, 18 k-points): from 82 s (4 steps) to 2.6 min (8 steps) on 16 vCPUs (AMD EPYC), summing to 7.9 min.", "r²SCAN single point, 8 runs: from 59 s (8 atoms, 840 k-points) to 5.5 min (48 atoms, 140 k-points) on 16 vCPUs (AMD EPYC), summing to 21 min.", "r²SCAN single point (8 atoms, 108 k-points): 49 s on 4 vCPUs (AMD EPYC).", "Together these used 7.9 vCPU-hours.", "Its runs, timed or not, include those on the perfect crystal."]}}